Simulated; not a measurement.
{"formula": "FeAsP", "space_group": "P2_1/c", "property": "relaxed structure and formation energy", "method": {"name": "r²SCAN", "program": "dft", "known_error": "On compounds other than oxides and halides in our tests, it missed measured formation enthalpies by 0.06 eV per atom and volumes by 1.6% on average. Its competing phases and elements may have used one too. Put on one zero, their energies agreed within 0.13 meV per atom in nine of ten, but about one magnetic run in fifty ended in another state."}, "notes": ["A learned potential took the relaxation's first steps, and DFT finished it. No distortion of lower symmetry was looked for, except any that an order of spins or orbitals brings, so the crystal may be unstable against one.", "The hull is built from a list of measured and predicted phases of these elements, in the same method. Most of those were relaxed by a learned potential and then loosely by DFT, which in a few left the potential's cell as it was.", "In our tests the cohesive energies of 22 transition metals missed by 0.4 eV per atom on average, and a compound carries its elements' errors in proportion.", "r²SCAN puts the magnetic metals Cr, Fe and Co too low in energy beside many of their compounds, so one that has been made can seem unstable, most of all where that element is among its competing phases. In our tests, the formation energies of CoSb, Co₂P, Zr₂Co, HfCo₂, FeGe, FeSi and Cr₃Si lay about 0.1 to 0.2 eV per atom above measured ones, but those of Pt's alloys with Cr or Fe (CrPt₃, FePt, FePt₃ and Fe₃Pt) lay about as far below."], "caution": "Some of these results are doubtful; see the notes after them.", "values": {"formation_energy_eV_per_atom": -0.266, "energy_above_hull_meV_per_atom": 33, "cohesive_energy_eV_per_atom": 3.91, "band_gap_eV": 0.57, "gap_is_direct": false, "least_direct_gap_eV": 0.77, "density_g_per_cm3": 6.51, "volume_Å3_per_atom": 13.76, "magnetic_order": "none", "dimensions_of_bonding": 3, "is_polar": false, "nearest_neighbours_Å": {"Fe–P": 2.24, "Fe–As": 2.34}, "neighbours": {"Fe": "3 P (1 at 2.24, 1 at 2.25 and 1 at 2.26 Å), 3 As (1 at 2.34, 1 at 2.35 and 1 at 2.36 Å) and 2 Fe at 2.73 and 2.87 Å [FeP₃As₃ octahedron, angles 74 to 105°]", "As": "3 Fe (1 at 2.34, 1 at 2.35 and 1 at 2.36 Å) and 3 P (1 at 2.37, 1 at 2.78 and 1 at 2.82 Å)", "P": "3 Fe (1 at 2.24, 1 at 2.25 and 1 at 2.26 Å) and 3 As (1 at 2.37, 1 at 2.78 and 1 at 2.82 Å)"}, "lowest_mixture_of_other_formulas": [{"formula": "FeP", "space_group": "Pnma", "share_of_atoms": 0.667, "formation_energy_eV_per_atom": -0.45, "structure_is_from": "the Materials Project"}, {"formula": "As", "share_of_atoms": 0.333}], "energy_above_that_mixture_meV_per_atom": 33}, "structure": {"cell": {"a": 5.595, "b": 5.799, "c": 5.807, "beta": 118.77}, "sites": [["Fe", "4e", 0.2399, 0.0064, 0.4917], ["As", "4e", 0.3353, 0.6311, 0.6659], ["P", "4e", 0.1592, 0.1372, 0.8147]], "relaxed_in": "r²SCAN", "before_relaxation": {"source": "a calculated one from the Alexandria database", "space_group": "P2_1/c", "cell": {"a": 5.611, "b": 5.814, "c": 5.851, "beta": 118.61}, "sites": [["Fe", "4e", 0.2392, 0.0072, 0.4906], ["As", "4e", 0.3353, 0.6318, 0.6643], ["P", "4e", 0.1589, 0.1401, 0.813]]}}, "notes_on_the_results": {"notes": ["With a gap as narrow as this crystal's, r²SCAN can put the wrong valley lowest, as it does in Ge.", "Through its 3 P, Fe shares an edge with 1 Fe, and corners with 4 Fe (Fe–P–Fe 127 to 128°) and 9 As. Through its 3 P, As shares edges with 2 As, and corners with 9 Fe and 2 As (As–P–As 176°).", "The formation energy is relative to ferromagnetic bcc Fe, black As (not its usual form) and black P (measured enthalpies usually start from red P or else from white P, which lies higher).", "Another structure of this formula, one from Alexandria in space group Pmn2_1, lies 2 meV per atom below the crystal, which counts as a tie, and has nearly the same volume.", "No moments survive from a start with parallel spins.", "The band gap is indirect, from the zone-boundary point k = (0, 0.5, 0) to a point near k = (0.54, 0.01, −0.27). The least direct gap lies at a point near k = (0.54, 0.24, −0.27). Here k is in the reciprocal axes of the conventional cell.", "At its size, the gap in r²SCAN is typically 20 to 40% too narrow, by our tests, and can be under half the real one."]}, "run_times": {"relaxation_and_ground_state": ["The learned potential PET-OMat, first guess at the structure, which DFT may not use (12 atoms): 8 s on 4 vCPUs (AMD EPYC).", "r²SCAN single point, 3 runs (12 atoms): from 20 s (60 k-points, spin-polarised) to 26 s (256 k-points) on 4 vCPUs (AMD EPYC), summing to 70 s.", "r²SCAN relaxation (12 atoms, 120 k-points, 7 steps): 16 s on 16 vCPUs (AMD EPYC).", "r²SCAN single point with band energies (12 atoms, 144 k-points, bands at 245 k-points): 21 s on 16 vCPUs (AMD EPYC).", "r²SCAN single point with band energies, 2 runs (12 atoms, 144 k-points): 22 s (bands at 51 k-points) and 23 s (bands at 49 k-points) on 4 vCPUs (AMD EPYC).", "Together these used 18 vCPU-minutes."]}}